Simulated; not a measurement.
{"formula": "Na2MnRh2Se6", "space_group": "C2/m", "property": "effective masses", "method": {"name": "r²SCAN without spin–orbit coupling or phonons, as the bare bands' conductivity masses, averaged over each edge's carriers at 300 K", "program": "The DFT code and BoltzTraP2 26.3.1", "known_error": "We have no test on magnets or on bands as narrow as its holes', whose masses depend strongly on the functional, and whose real carriers often hop as small polarons."}, "notes": ["A carrier's mass is the harmonic mean over directions.", "The distance to the next band is the least at one k-point, among the states within 0.1 eV of the edge.", "The masses are averaged over magnetic domains.", "The moments are held in their order, which a real crystal may have lost at 300 K. Another order, even of nearly the same energy, can halve or double a heavy mass.", "The remaining notes are on the crystal's structure and ground state.", "r²SCAN can choose the wrong magnetic order, or give one to a crystal that really has none."], "caution": "Some of these results are doubtful; see the notes after them.", "structure": {"cell": {"a": 6.398, "b": 11.099, "c": 7.16, "beta": 107.42}, "sites": [["Na", "4g", 0, 0.1656, 0], ["Mn", "2c", 0, 0, 0.5], ["Rh", "4h", 0, 0.3322, 0.5], ["Se", "4i", 0.2675, 0, 0.3066], ["Se", "8j", 0.231, 0.1667, 0.692]], "relaxed_in": "r²SCAN", "starting_structure": "a calculated one from the Alexandria database"}, "values": {"electron_mass_mₑ": 2.1, "electron_masses_by_direction_mₑ": {"along b": 1.7, "at 2° from a": 2.1, "at 2° from the normal to the ab plane": 2.5}, "electron_density_of_states_mass_mₑ": 3.2, "effective_density_of_conduction_states_at_300_K_per_cm3": 1.4e+20, "distance_to_the_next_conduction_band_of_its_spin_eV": 0.16, "hole_mass_mₑ": 3.3, "hole_masses_by_direction_mₑ": {"at 9° from a": 1.8, "along b": 5.0, "at 9° from the normal to the ab plane": 6.8}, "hole_density_of_states_mass_mₑ": 3.8, "effective_density_of_valence_states_at_300_K_per_cm3": 1.8e+20, "distance_to_the_next_valence_band_of_its_spin_eV": 0.01}, "ground_state": {"method": "r²SCAN", "program": "dft", "energy_above_hull_meV_per_atom": 23, "magnetic_order": "antiferromagnetic"}, "notes_on_the_results": {"notes": ["The real crystal may be a metal, without these band edges.", "The magnetic cell is twice as large as the crystal's primitive cell. That folds the bands, so the next band can be the same one, brought from another wavevector.", "The remaining notes are on the crystal's structure and ground state.", "Without a U, the gap in r²SCAN of a compound with moments on an open d shell can be several times too narrow."]}, "run_times": {"this_property": ["r²SCAN single point with band energies, 6 runs (22 atoms, 90 k-points, spin-polarised): from 30 s (bands at 1 k-point) to 4.9 min (bands at 320 k-points) on 16 vCPUs, summing to 14 min.", "BoltzTraP2, band interpolation and Boltzmann transport (22 atoms, 14 bands, 554 irreducible k-points): 8 s on 4 vCPUs (AMD EPYC).", "Together these used 3.7 vCPU-hours."]}}